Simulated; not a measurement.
{"formula": "Fe2Pd6Ga", "space_group": "Fmmm", "property": "electric field gradients and quadrupole couplings", "method": {"name": "r²SCAN", "program": "our DFT code", "known_error": "In our tests on 74 crystals, none a known magnet or with a U, 83 quadrupole couplings lay typically 10% from the measured ones, but small ones can be far off, and in four salts with nearly degenerate d orbitals Fe's Mössbauer splittings were mostly 1.6 to 3 times too large."}, "notes": ["The gradients are for atoms at rest. Vzz is the tensor's principal value of largest size. A coupling is the size of eQVzz/h, for the isotope's tabulated quadrupole moment Q (Stone, IAEA, INDC(NDS)-0833, 2021). A site's number counts its element's sites in the structure's order.", "The gradients are those of the magnetic state, whose order, uneven filling of the orbitals or slight distortion can give a site a gradient or an asymmetry that the structure's symmetry forbids. Where it makes a site's atoms differ, the largest is given. An NQR line leaves out the hyperfine field of that order, which would split it.", "The remaining notes are on the crystal's structure and ground state.", "r²SCAN puts the magnetic metals Cr, Fe and Co too low in energy beside many of their compounds, so one that has been made can seem unstable, most of all where that element is among its competing phases.", "r²SCAN can give a metal moments that are too large, or that the real one lacks, and can choose the wrong order."], "caution": "Some of these results are doubtful; see the notes after them.", "structure": {"cell": {"a": 4.141, "b": 10.053, "c": 12.447}, "sites": [["Fe", "8i", 0, 0, 0.333], ["Pd", "8h", 0, 0.3472, 0], ["Pd", "16m", 0, 0.1529, 0.167], ["Ga", "4a", 0, 0, 0]], "relaxed_in": "r²SCAN", "starting_structure": "a calculated one from the Alexandria database"}, "values": {"sites": {"Fe": {"Vzz_1e21_V_per_m2": 2.22, "asymmetry": 0.25}, "Pd1": {"Vzz_1e21_V_per_m2": 0.22, "asymmetry": 0.93, "isotope": "105Pd", "quadrupole_coupling_size_MHz": 3.57, "highest_NQR_line_MHz": 0.956}, "Pd2": {"Vzz_1e21_V_per_m2": -0.76, "asymmetry": 0.52, "isotope": "105Pd", "quadrupole_coupling_size_MHz": 12.2, "highest_NQR_line_MHz": 3.49}, "Ga": {"Vzz_1e21_V_per_m2": -0.1, "asymmetry": 0.87, "Vzz_axis": "along b", "isotope": "69Ga", "quadrupole_coupling_size_MHz": 0.41, "highest_NQR_line_MHz": 0.229}}}, "ground_state": {"method": "r²SCAN", "program": "our DFT code", "energy_above_hull_meV_per_atom": 25, "magnetic_order": "ferromagnetic", "kind_of_order_is_decided_in_this_method": false}, "notes_on_the_results": {"notes": ["At Ga, a coarser mesh of k-points changes the gradient by 18%.", "By Löwdin's projections, Ga's p orbital along the axis of Vzz holds 0.81 electrons, and the two across it 0.81 each on average. These counts move charge from anions to cations, so they compare only between sites with like neighbours, and to about 0.03 electron. In our tests an imbalance of under 0.2 electron followed the gradient poorly.", "The gradient at Pd1 and Pd2 is what is left of large parts that cancel. In our repeats of gradients over 0.3 × 10²¹ V/m² that passed our other checks, our DFT code's and VASP's sizes differed by over a quarter at 3 of 36 sites of Pd and 12 of 55 of Pt.", "At Fe, Pd1 and Pd2, a coarser mesh of k-points may change the gradient by up to a quarter, or by 0.04 × 10²¹ V/m² where it is small.", "Where the asymmetry is near 1, Vzz's sign and axis say little.", "The remaining notes are on the crystal's structure and ground state.", "The magnetic order is undecided, since the lowest states are too close to rank with confidence."]}, "run_times": {"this_property": ["Our DFT code, r²SCAN single point with electric field gradients, 2 runs (9 atoms, spin-polarised): 73 s (1,536 k-points) and 2.6 min (3,072 k-points) on 16 vCPUs.", "Our DFT code, r²SCAN single point (9 atoms, 648 k-points, spin-polarised): 38 s on 16 vCPUs (AMD EPYC).", "Together these used 72 vCPU-minutes."]}}